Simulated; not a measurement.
{"formula": "MnFeV4O12", "space_group": "C2", "property": "pair of antisites", "of": {"defect": "two of Fe, Mn and V on each other's sites", "charge": 0}, "method": {"name": "r²SCAN+U (U = 1.7 eV on Mn, 2.5 eV on Fe and 1 eV on V) supercell, relaxed in a fixed cell", "program": "dft", "known_error": "It wasn't checked against measurement; in our tests larger cells changed it by up to 0.52 eV, and may change it by more where the two atoms aren't neighbours or leave their sites."}, "notes": ["Only the neutral defect was calculated, though in a crystal with a gap a charged one may cost less.", "The remaining notes are on the crystal's structure and ground state.", "In our tests on oxides, the gap in r²SCAN with a U missed measured ones by 0.5 eV on average, and was about as often too wide as too narrow.", "r²SCAN+U can choose the wrong magnetic order, or give one to a crystal that really has none."], "caution": "Some of these results are doubtful; see the notes after them.", "structure": {"cell": {"a": 10.046, "b": 9.096, "c": 5.819, "beta": 110.56}, "sites": [["Mn", "2a", 0, -0.0004, 0], ["Fe", "2b", 0, 0.8239, 0.5], ["V", "4c", 0.2008, 0.5004, 0.4911], ["V", "4c", 0.2025, 0.3221, 0.9941], ["O", "4c", 0.1189, 0.8346, 0.8891], ["O", "4c", 0.1198, 0.9904, 0.399], ["O", "4c", 0.1374, 0.4165, 0.1986], ["O", "4c", 0.1404, 0.4039, 0.6992], ["O", "4c", 0.1437, 0.6714, 0.4689], ["O", "4c", 0.1508, 0.1493, 0.9745]], "relaxed_in": "r²SCAN+U (U = 1.7 eV on Mn, 2.5 eV on Fe and 1 eV on V)", "starting_structure": "a calculated one from the Materials Project"}, "values": {"energy_to_exchange_two_nearby_atoms_eV": null}, "ground_state": {"method": "r²SCAN+U", "program": "dft", "energy_above_hull_meV_per_atom": 8, "magnetic_order": "ferromagnetic"}, "notes_on_the_results": {"notes": ["Those differ slightly, which adds to the error of any difference between the runs, and can by itself fail a check.", "Its energy isn't settled. It changes how the orbitals are filled over 5.3 Å away, so the supercell has left the crystal's state. In a supercell of 72 atoms that repeats every 10.0 Å, the calculation gave 0.00 eV for the exchange of Fe–Mn (3.32 Å). A lone swap's energy in this crystal may be very different, so nothing here counts as a value. A learned potential (PET-OMat) finds the crystal itself ready to distort, which may be its own error, so DFT started from the undistorted crystal. Other minima weren't looked for, and one may be lower."]}, "run_times": {"this_property": ["The learned potential PET-OMat, relaxations of a supercell with an antisite pair (72 atoms, 7 defect positions): 83 s on 16 vCPUs (Intel Xeon).", "r²SCAN+U relaxation in a fixed cell, 11 runs (72 atoms, 6 k-points, spin-polarised): from 86 s (7 steps) to 4.9 min (11 steps) on 16 vCPUs (AMD EPYC), summing to 34 min.", "r²SCAN+U single point, 16 runs (spin-polarised): from 15 s (18 atoms, 108 k-points) to 5.2 min (72 atoms, 3×3×3 k-mesh) on 16 vCPUs, summing to 23 min.", "r²SCAN+U single point (18 atoms, 24 k-points, spin-polarised): 22 s on 4 vCPUs (Intel Xeon).", "r²SCAN+U single point (72 atoms, 6 k-points, spin-polarised): 15 min on 16 vCPUs (AMD EPYC).", "r²SCAN+U relaxation in a fixed cell, with its SCF unconverged (72 atoms, 6 k-points, spin-polarised): 5.2 min on 16 vCPUs (AMD EPYC).", "r²SCAN+U relaxation in a fixed cell (72 atoms, 6 k-points, spin-polarised, 12 steps): 47 min on 32 vCPUs (AMD EPYC).", "Together these used 46 vCPU-hours.", "Its runs, timed or not, include those on the perfect crystal."]}}